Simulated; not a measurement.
{"material": "HfIr₃ on InAlP₂(001)", "family": "metallic compounds on III–V and II–VI semiconductors", "design": {"semiconductor": "InAlP2", "face": "(001)", "contact": "HfIr3"}, "name": "HfIr₃ on InAlP₂(001)", "semiconductor": "InAlP2", "semiconductor_face": "(001)", "contact": "HfIr3", "contact_structure": "relaxed from COD 1522740", "contact_space_group": "Pm-3m", "spin": "none, so any magnetic order is left out", "terminating_element": null, "segregated_element": null, "method": "Periodic cells of alternating semiconductor and contact, each with two interfaces and its own orientation of the contact, which takes the strain. The learned potential PET-MAD chose each cell's endings and arrangement. Our DFT code then relaxed all but the semiconductor's middle in r²SCAN (PAW, 480 eV). A barrier joins r²SCAN's Fermi level to the bulk's HSE06 band edges through the electrostatic potential in that middle, with spin–orbit coupling in the valence edge. It and the interface energy are means of the cell's two interfaces. The interface energy is against the bulk semiconductor and the strained contact, whose strain energy is the learned potential's, at the chemical potentials given, which are in the middle of any range that is left free, and against the pure element for any added atoms. That with no reservoir has each cell at the potentials that favour it least, of those that the two crystals allow with the difference between the two mixed elements held as given. A relaxation has settled once its forces are under 0.12 eV/Å and the next step promises under 0.03 eV, or once they are under 0.35 eV/Å and two steps have gained under 0.03 eV.", "check_against_measurements": {"summary": "This method failed its comparison with measurements on such contacts. Against 47 published barriers of cleanly laid contacts on III–V crystals, nearly all pure metals and two on an antimony-covered face, it was 0.30 eV off (root mean square), and 0.19 eV too low on average. The difference between two contacts on one crystal was 0.22 eV off, which is worse than the 0.17 eV of predicting none, though the difference between two semiconductors under one metal did beat that. These compounds, the ordered alloys and interface energies are unchecked. So these values are this method's, and aren't known to be a real contact's.", "properties": {}}, "notes": ["every interface is clean and at 0 K; the search lets the outer 3 to 4 Å of each crystal mix, which for a reactive metal can take up most or all of the contact, as that may be only 11 Å thick", "the search is short and can miss the lowest arrangement, and the barriers have no image lowering or band bending", "the k-mesh is shifted to leave out the zone's centre, so states at a band's very edge aren't sampled; a negative barrier means that the Fermi level lies in the band, and its size is rough", "VASP supplied the band edges' small steps from the k-mesh to the true extrema, and the spin–orbit shift", "the two mixed elements' chemical potentials differ as the energies of formation of InP and AlP do, or as nearly as the contact allows", "InAlP₂ is an ordered crystal, which stands for the alloy with equal parts"], "caution": "Some of these results are doubtful; see the notes after them.", "electron_barrier_eV": 0.82, "hole_barrier_eV": 1.41, "hse06_band_gap_eV": 2.23, "interface_energy_J_per_m2": 0.37, "interface_energy_with_no_reservoir_J_per_m2": 0.93, "values_are": "means over the cells", "cells_without_a_result": 0, "barrier_standard_error_eV": 0.15, "barrier_standard_error_is": "from the difference between a cell's two interfaces", "chemical_potentials_against_the_elements_eV": {"In": -0.36, "Al": -1.1, "P": -0.36, "Hf": -1.7, "Ir": -0.57}, "cells": [{"contact_face": "(100)", "contact_strains_percent": [1.8, 1.8], "area_angstrom2": 64.4, "formula": "Al16Hf16In16Ir40P36", "electron_barrier_eV": 0.67, "hole_barrier_eV": 1.56, "interface_energy_J_per_m2": 0.18, "k_mesh": [4, 4, 1], "largest_force_eV_per_angstrom": 0.081, "relaxation_settled": true, "thickest_mixed_layer_angstrom": 0.0, "contact_atoms": 56, "contact_atoms_over_3.6_angstrom_from_the_semiconductors": 32, "structure_from_the_learned_potential": {"lattice_angstrom": [[8.024, 0.0, 0.0], [0.0, 8.024, 0.0], [-2.014, 1.982, 37.971]], "species": ["Ir", "Ir", "Ir", "Ir", "Ir", "Ir", "Ir", "Ir", "Hf", "Hf", "Hf", "Hf", "Ir", "Ir", "Ir", "Ir", "P", "P", "P", "P", "In", "In", "In", "In", "P", "P", "P", "P", "Al", "Al", "Al", "Al", "P", "P", "P", "P", "In", "In", "In", "In", "P", "P", "P", "P", "Al", "Al", "Al", "Al", "P", "P", "P", "P", "In", "In", "In", "In", "P", "P", "P", "P", "Al", "Al", "Al", "Al", "P", "P", "P", "P", "In", "In", "In", "In", "P", "P", "P", "P", "Al", "Al", "Al", "Al", "P", "P", "P", "P", "Ir", "Ir", "Ir", "Ir", "Hf", "Hf", "Hf", "Hf", "Ir", "Ir", "Ir", "Ir", "Ir", "Ir", "Ir", "Ir", "Hf", "Hf", "Hf", "Hf", "Ir", "Ir", "Ir", "Ir", "Ir", "Ir", "Ir", "Ir", "Ir", "Ir", "Ir", "Ir", "Hf", "Hf", "Hf", "Hf", "Ir", "Ir", "Ir", "Ir"], "cartesian_positions_angstrom": [[4.015, 6.027, -15.071], [4.015, 2.016, -15.071], [8.027, 2.016, -15.071], [8.027, 6.027, -15.071], [6.023, 8.031, -15.046], [2.011, 4.019, -15.046], [2.011, 8.031, -15.046], [6.023, 4.019, -15.046], [6.022, 2.014, -13.256], [2.01, 2.014, -13.255], [2.011, 6.026, -13.256], [6.022, 6.026, -13.255], [4.016, 4.018, -13.064], [4.016, 8.03, -13.064], [8.028, 4.018, -13.064], [8.028, 8.03, -13.064], [6.022, 4.019, -11.516], [2.01, 8.031, -11.516], [2.01, 4.019, -11.516], [6.022, 8.031, -11.516], [2.014, 2.015, -9.846], [6.025, 2.015, -9.846], [2.014, 6.027, -9.846], [6.025, 6.027, -9.846], [4.019, 2.013, -8.295], [4.019, 6.024, -8.295], [0.007, 2.013, -8.295], [0.007, 6.024, -8.295], [4.016, 4.019, -6.988], [4.016, 0.007, -6.988], [0.004, 4.019, -6.988], [8.028, 0.007, -6.988], [6.022, 0.0, -5.708], [6.022, 4.012, -5.708], [2.01, 0.0, -5.708], [2.01, 4.012, -5.708], [6.018, 6.018, -4.14], [6.018, 2.006, -4.14], [2.006, 6.018, -4.14], [2.006, 2.006, -4.14], [0.0, 6.018, -2.588], [0.0, 2.006, -2.588], [4.012, 6.018, -2.588], [4.012, 2.006, -2.588], [0.0, 0.0, -1.294], [8.024, 4.012, -1.294], [4.012, 8.024, -1.294], [4.012, 4.012, -1.294], [6.018, 0.0, 0.0], [6.018, 4.012, 0.0], [2.006, 0.0, 0.0], [2.006, 4.012, 0.0], [6.018, 6.018, 1.552], [6.018, 2.006, 1.552], [2.006, 6.018, 1.552], [2.006, 2.006, 1.552], [0.0, 6.018, 3.104], [0.0, 2.006, 3.104], [4.012, 6.018, 3.104], [4.012, 2.006, 3.104], [0.0, 0.0, 4.398], [8.024, 4.012, 4.398], [4.012, 8.024, 4.398], [4.012, 4.012, 4.398], [6.018, -0.007, 5.702], [6.018, 4.005, 5.702], [2.006, -0.007, 5.702], [2.006, 4.005, 5.702], [6.013, 2.0, 7.243], [2.002, 2.0, 7.243], [6.014, 6.012, 7.244], [2.002, 6.012, 7.243], [8.02, 1.991, 8.81], [4.008, 6.003, 8.81], [4.008, 1.991, 8.81], [8.02, 6.003, 8.81], [8.02, 8.008, 10.09], [4.008, 8.008, 10.09], [4.008, 3.996, 10.09], [8.02, 3.996, 10.09], [2.002, 3.989, 11.504], [6.013, 8.001, 11.504], [2.002, 8.001, 11.504], [6.013, 3.989, 11.504], [2.001, 6.0, 13.079], [2.001, 1.988, 13.079], [6.013, 1.988, 13.079], [6.012, 6.0, 13.079], [4.008, 3.992, 13.269], [4.008, 8.004, 13.269], [8.02, 8.003, 13.269], [8.02, 3.992, 13.269], [2.003, 3.994, 15.062], [6.014, 8.006, 15.062], [2.003, 8.006, 15.062], [6.014, 3.994, 15.062], [4.011, 5.999, 15.083], [-0.001, 1.987, 15.084], [8.023, 5.999, 15.084], [4.011, 1.987, 15.084], [8.017, 3.996, 17.069], [8.017, 8.008, 17.069], [4.005, 3.996, 17.069], [4.005, 8.008, 17.069], [2.002, 5.999, 17.028], [2.002, 1.987, 17.028], [6.013, 5.999, 17.028], [6.013, 1.987, 17.028], [2.002, 3.994, 18.998], [2.002, 8.006, 18.998], [6.014, 3.994, 18.998], [6.014, 8.006, 18.998], [8.022, 6.001, 18.987], [8.022, 1.989, 18.988], [4.011, 6.001, 18.988], [4.011, 1.989, 18.987], [8.017, 3.997, 20.917], [8.017, 8.008, 20.917], [4.005, 3.997, 20.917], [4.005, 8.008, 20.917], [2.002, 6.0, 20.96], [2.002, 1.988, 20.96], [6.013, 6.0, 20.96], [6.013, 1.988, 20.96]]}, "structure_relaxed_in_r2scan": {"lattice_angstrom": [[8.024, 0.0, 0.0], [0.0, 8.024, 0.0], [-2.013, 1.983, 37.875]], "species": ["Ir", "Ir", "Ir", "Ir", "Ir", "Ir", "Ir", "Ir", "Hf", "Hf", "Hf", "Hf", "Ir", "Ir", "Ir", "Ir", "P", "P", "P", "P", "In", "In", "In", "In", "P", "P", "P", "P", "Al", "Al", "Al", "Al", "P", "P", "P", "P", "In", "In", "In", "In", "P", "P", "P", "P", "Al", "Al", "Al", "Al", "P", "P", "P", "P", "In", "In", "In", "In", "P", "P", "P", "P", "Al", "Al", "Al", "Al", "P", "P", "P", "P", "In", "In", "In", "In", "P", "P", "P", "P", "Al", "Al", "Al", "Al", "P", "P", "P", "P", "Ir", "Ir", "Ir", "Ir", "Hf", "Hf", "Hf", "Hf", "Ir", "Ir", "Ir", "Ir", "Ir", "Ir", "Ir", "Ir", "Hf", "Hf", "Hf", "Hf", "Ir", "Ir", "Ir", "Ir", "Ir", "Ir", "Ir", "Ir", "Ir", "Ir", "Ir", "Ir", "Hf", "Hf", "Hf", "Hf", "Ir", "Ir", "Ir", "Ir"], "cartesian_positions_angstrom": [[4.016, 6.024, -15.018], [4.016, 2.012, -15.018], [8.028, 2.012, -15.018], [8.028, 6.024, -15.018], [6.021, 8.031, -15.02], [2.01, 4.019, -15.02], [2.01, 8.031, -15.02], [6.021, 4.019, -15.02], [6.022, 2.013, -13.237], [2.01, 2.013, -13.237], [2.01, 6.025, -13.237], [6.022, 6.025, -13.237], [4.016, 4.019, -13.06], [4.016, 8.031, -13.06], [8.028, 4.019, -13.06], [8.028, 8.031, -13.06], [6.021, 4.018, -11.524], [2.01, 8.03, -11.524], [2.01, 4.018, -11.524], [6.021, 8.03, -11.524], [2.01, 2.012, -9.866], [6.022, 2.012, -9.866], [2.01, 6.024, -9.866], [6.022, 6.024, -9.866], [4.016, 2.01, -8.312], [4.016, 6.022, -8.312], [0.004, 2.01, -8.312], [0.004, 6.022, -8.312], [4.015, 4.015, -7.006], [4.015, 0.004, -7.006], [0.003, 4.015, -7.006], [8.026, 0.004, -7.006], [6.02, 0.001, -5.699], [6.02, 4.012, -5.699], [2.008, 0.001, -5.699], [2.008, 4.012, -5.699], [6.018, 6.018, -4.14], [6.018, 2.006, -4.14], [2.006, 6.018, -4.14], [2.006, 2.006, -4.14], [0.0, 6.018, -2.588], [0.0, 2.006, -2.588], [4.012, 6.018, -2.588], [4.012, 2.006, -2.588], [0.0, 0.0, -1.294], [8.024, 4.012, -1.294], [4.012, 8.024, -1.294], [4.012, 4.012, -1.294], [6.018, 0.0, 0.0], [6.018, 4.012, 0.0], [2.006, 0.0, 0.0], [2.006, 4.012, 0.0], [6.018, 6.018, 1.552], [6.018, 2.006, 1.552], [2.006, 6.018, 1.552], [2.006, 2.006, 1.552], [0.0, 6.018, 3.104], [0.0, 2.006, 3.104], [4.012, 6.018, 3.104], [4.012, 2.006, 3.104], [0.0, 0.0, 4.398], [8.024, 4.012, 4.398], [4.012, 8.024, 4.398], [4.012, 4.012, 4.398], [6.017, -0.005, 5.706], [6.017, 4.007, 5.706], [2.006, -0.005, 5.706], [2.006, 4.007, 5.706], [6.016, 2.0, 7.266], [2.004, 2.0, 7.266], [6.016, 6.012, 7.266], [2.004, 6.012, 7.266], [8.021, 1.995, 8.828], [4.009, 6.007, 8.829], [4.009, 1.995, 8.828], [8.021, 6.007, 8.829], [8.02, 8.012, 10.118], [4.009, 8.012, 10.118], [4.009, 4.001, 10.118], [8.021, 4.001, 10.118], [2.003, 3.997, 11.531], [6.014, 8.008, 11.531], [2.003, 8.008, 11.531], [6.014, 3.997, 11.531], [2.003, 6.002, 13.095], [2.003, 1.99, 13.095], [6.015, 1.99, 13.095], [6.015, 6.002, 13.095], [4.009, 3.996, 13.276], [4.009, 8.008, 13.276], [8.02, 8.008, 13.276], [8.02, 3.996, 13.276], [2.003, 3.996, 15.059], [6.015, 8.008, 15.059], [2.003, 8.008, 15.059], [6.015, 3.996, 15.059], [4.008, 6.002, 15.056], [-0.004, 1.99, 15.056], [8.02, 6.002, 15.056], [4.008, 1.99, 15.056], [8.021, 3.996, 17.037], [8.021, 8.007, 17.037], [4.009, 3.995, 17.037], [4.009, 8.007, 17.037], [2.003, 6.001, 17.03], [2.003, 1.99, 17.03], [6.015, 6.001, 17.03], [6.015, 1.99, 17.03], [2.002, 3.996, 18.958], [2.002, 8.008, 18.958], [6.014, 3.996, 18.958], [6.014, 8.008, 18.958], [8.019, 6.001, 18.959], [8.019, 1.99, 18.959], [4.008, 6.001, 18.959], [4.008, 1.99, 18.959], [8.02, 3.996, 20.88], [8.02, 8.008, 20.88], [4.009, 3.996, 20.88], [4.009, 8.008, 20.88], [2.002, 6.002, 20.885], [2.002, 1.99, 20.885], [6.014, 6.002, 20.885], [6.014, 1.99, 20.885]]}}, {"contact_face": "(100)", "contact_strains_percent": [1.8, 1.8], "area_angstrom2": 80.5, "formula": "Al21Hf16In20Ir52P45", "electron_barrier_eV": 0.97, "hole_barrier_eV": 1.26, "interface_energy_J_per_m2": 0.56, "rough_electron_barriers_at_the_semiconductors_upper_and_lower_faces_from_the_field_in_its_middle_eV": [0.66, 1.27], "k_mesh": [4, 4, 1], "largest_force_eV_per_angstrom": 0.118, "relaxation_settled": true, "thickest_mixed_layer_angstrom": 0.8, "contact_atoms": 68, "contact_atoms_over_3.6_angstrom_from_the_semiconductors": 34, "structure_from_the_learned_potential": {"lattice_angstrom": [[4.012, 8.024, 0.0], [-8.024, 4.012, 0.0], [1.349, -1.577, 36.889]], "species": ["Hf", "Ir", "Ir", "Ir", "Hf", "Hf", "Hf", "Hf", "Ir", "Ir", "Ir", "Ir", "P", "Ir", "P", "Ir", "Ir", "P", "P", "Ir", "Ir", "P", "In", "In", "In", "In", "In", "P", "P", "P", "P", "P", "Al", "Al", "Al", "Al", "Al", "P", "P", "P", "P", "P", "In", "In", "In", "In", "In", "P", "P", "P", "P", "P", "Al", "Al", "Al", "Al", "Al", "P", "P", "P", "P", "P", "In", "In", "In", "In", "In", "P", "P", "P", "P", "P", "Al", "Al", "Al", "Al", "Al", "P", "P", "P", "P", "P", "In", "In", "In", "In", "In", "P", "P", "P", "P", "P", "Al", "Al", "Hf", "Al", "Al", "Al", "Al", "P", "P", "P", "P", "P", "Ir", "Ir", "Ir", "Ir", "Ir", "Ir", "Ir", "Ir", "Ir", "Ir", "Ir", "Hf", "Ir", "Hf", "Ir", "Hf", "Hf", "Ir", "Ir", "Hf", "Ir", "Ir", "Ir", "Ir", "Ir", "Ir", "Ir", "Ir", "Ir", "Ir", "Hf", "Hf", "Hf", "Hf", "Hf", "Ir", "Ir", "Ir", "Ir", "Ir", "Ir", "Ir", "Ir", "Ir", "Ir", "Ir", "Ir", "Ir", "Ir", "Ir"], "cartesian_positions_angstrom": [[-1.464, 8.774, -14.402], [-5.05, 3.607, -14.345], [1.333, 8.435, -14.337], [-4.303, 9.218, -14.322], [-2.258, 3.29, -14.38], [-7.865, 4.027, -14.366], [-4.592, 6.424, -14.361], [0.86, 5.624, -14.354], [0.588, 2.822, -14.292], [-1.948, 5.519, -12.502], [-6.196, 5.227, -12.358], [-1.055, 1.616, -12.353], [-3.938, 4.407, -12.358], [-3.877, 2.065, -12.314], [-0.401, 3.848, -12.342], [-2.568, 10.495, -12.33], [2.594, 6.809, -12.282], [0.56, 7.744, -12.243], [-3.792, 8.436, -12.221], [1.994, 4.029, -12.145], [-1.631, 8.015, -11.693], [-7.814, 4.048, -11.167], [-2.129, 2.033, -9.963], [-6.069, 6.392, -9.93], [2.01, 5.655, -9.912], [-2.014, 6.168, -9.834], [-1.965, 9.805, -9.733], [-0.06, 2.08, -8.338], [-4.06, 6.034, -8.324], [0.035, 5.99, -8.304], [-4.039, 9.99, -8.268], [-3.977, 2.031, -8.22], [-0.004, 0.032, -7.071], [-0.023, 4.013, -6.974], [0.05, 7.998, -6.984], [-4.031, 4.061, -6.978], [-4.006, 8.015, -6.963], [-6.044, 4.016, -5.712], [1.998, 4.004, -5.684], [2.043, 8.023, -5.697], [-2.025, 4.026, -5.683], [-1.976, 8.014, -5.7], [-2.006, 10.03, -4.14], [-6.018, 6.018, -4.14], [2.006, 6.018, -4.14], [-2.006, 2.006, -4.14], [-2.006, 6.018, -4.14], [0.0, 10.03, -2.588], [-4.012, 6.018, -2.588], [-4.012, 10.03, -2.588], [0.0, 2.006, -2.588], [0.0, 6.018, -2.588], [-4.012, 4.012, -1.294], [-4.012, 8.024, -1.294], [0.0, 0.0, -1.294], [0.0, 4.012, -1.294], [0.0, 8.024, -1.294], [-6.018, 4.012, 0.0], [2.006, 4.012, 0.0], [2.006, 8.024, 0.0], [-2.006, 4.012, 0.0], [-2.006, 8.024, 0.0], [-2.006, 10.03, 1.552], [-6.018, 6.018, 1.552], [2.006, 6.018, 1.552], [-2.006, 2.006, 1.552], [-2.006, 6.018, 1.552], [0.0, 10.03, 3.104], [-4.012, 6.018, 3.104], [-4.012, 10.03, 3.104], [0.0, 2.006, 3.104], [0.0, 6.018, 3.104], [-4.012, 4.012, 4.398], [-4.012, 8.024, 4.398], [0.0, 0.0, 4.398], [0.0, 4.012, 4.398], [0.0, 8.024, 4.398], [-6.018, 3.978, 5.673], [1.992, 3.951, 5.799], [1.992, 8.151, 5.684], [-2.004, 4.007, 5.712], [-1.988, 7.921, 5.642], [-1.939, 9.923, 7.112], [2.014, 6.137, 7.147], [-1.957, 5.995, 7.285], [-2.214, 2.084, 7.366], [-6.058, 5.843, 7.364], [-3.936, 10.043, 8.574], [0.08, 6.384, 8.802], [-3.936, 5.727, 8.842], [-0.168, 2.012, 8.867], [-4.246, 2.27, 8.95], [0.446, 4.187, 9.512], [-4.147, 7.938, 9.501], [-2.594, 10.541, 10.783], [-3.44, 4.867, 11.127], [-0.066, 7.225, 11.119], [-0.826, 1.609, 11.183], [-3.712, 2.014, 11.186], [-5.771, 8.051, 11.401], [-6.14, 5.096, 11.422], [2.762, 6.935, 11.43], [-2.862, 7.752, 11.483], [-0.571, 4.426, 11.553], [-1.735, 6.071, 12.664], [-2.135, 3.226, 12.664], [1.501, 8.441, 12.673], [-1.308, 8.901, 12.703], [-4.54, 6.484, 12.723], [1.117, 5.633, 12.726], [0.731, 2.818, 12.752], [-4.131, 9.29, 12.752], [-4.92, 3.632, 12.776], [-7.716, 4.032, 12.832], [-3.722, 2.028, 14.775], [-0.12, 7.271, 14.816], [-0.512, 4.443, 14.785], [-3.309, 4.831, 14.82], [-2.916, 7.644, 14.793], [-0.944, 1.646, 14.834], [-2.502, 10.45, 14.835], [2.689, 6.865, 14.824], [-6.114, 5.235, 14.825], [-5.727, 8.062, 14.879], [-1.712, 6.05, 16.722], [-4.11, 9.258, 16.742], [1.488, 8.454, 16.732], [-4.922, 3.644, 16.74], [0.686, 2.838, 16.73], [1.083, 5.654, 16.734], [-1.306, 8.86, 16.741], [-7.733, 4.04, 16.735], [-2.119, 3.243, 16.734], [-4.51, 6.449, 16.726], [-0.11, 7.274, 18.675], [-2.518, 10.473, 18.701], [-0.92, 1.615, 18.669], [-3.344, 4.863, 18.671], [-5.706, 8.051, 18.667], [-0.511, 4.444, 18.726], [-2.919, 7.66, 18.705], [2.698, 6.848, 18.7], [-3.721, 2.037, 18.709], [-6.123, 5.255, 18.704], [-1.717, 6.037, 20.612], [-4.16, 9.271, 20.654], [1.495, 8.452, 20.664], [-4.894, 3.653, 20.656], [0.696, 2.85, 20.602], [1.085, 5.636, 20.611], [-1.326, 8.834, 20.652], [-7.715, 4.069, 20.642], [-2.109, 3.252, 20.595], [-4.526, 6.459, 20.696]]}, "structure_relaxed_in_r2scan": {"lattice_angstrom": [[4.012, 8.024, 0.0], [-8.024, 4.012, 0.0], [1.371, -1.563, 36.884]], "species": ["Hf", "Ir", "Ir", "Ir", "Hf", "Hf", "Hf", "Hf", "Ir", "Ir", "Ir", "Ir", "P", "Ir", "P", "Ir", "Ir", "P", "P", "Ir", "Ir", "P", "In", "In", "In", "In", "In", "P", "P", "P", "P", "P", "Al", "Al", "Al", "Al", "Al", "P", "P", "P", "P", "P", "In", "In", "In", "In", "In", "P", "P", "P", "P", "P", "Al", "Al", "Al", "Al", "Al", "P", "P", "P", "P", "P", "In", "In", "In", "In", "In", "P", "P", "P", "P", "P", "Al", "Al", "Al", "Al", "Al", "P", "P", "P", "P", "P", "In", "In", "In", "In", "In", "P", "P", "P", "P", "P", "Al", "Al", "Hf", "Al", "Al", "Al", "Al", "P", "P", "P", "P", "P", "Ir", "Ir", "Ir", "Ir", "Ir", "Ir", "Ir", "Ir", "Ir", "Ir", "Ir", "Hf", "Ir", "Hf", "Ir", "Hf", "Hf", "Ir", "Ir", "Hf", "Ir", "Ir", "Ir", "Ir", "Ir", "Ir", "Ir", "Ir", "Ir", "Ir", "Hf", "Hf", "Hf", "Hf", "Hf", "Ir", "Ir", "Ir", "Ir", "Ir", "Ir", "Ir", "Ir", "Ir", "Ir", "Ir", "Ir", "Ir", "Ir", "Ir"], "cartesian_positions_angstrom": [[-1.453, 8.782, -14.454], [-5.055, 3.591, -14.353], [1.339, 8.45, -14.337], [-4.319, 9.223, -14.329], [-2.273, 3.307, -14.383], [-7.866, 4.027, -14.382], [-4.617, 6.424, -14.4], [0.868, 5.615, -14.382], [0.578, 2.824, -14.295], [-1.957, 5.455, -12.35], [-6.155, 5.213, -12.369], [-1.047, 1.618, -12.385], [-3.947, 4.362, -12.383], [-3.93, 2.029, -12.322], [-0.402, 3.816, -12.363], [-2.603, 10.442, -12.355], [2.548, 6.808, -12.313], [0.524, 7.732, -12.28], [-3.79, 8.394, -12.283], [2.015, 4.014, -12.173], [-1.652, 7.977, -11.707], [-7.816, 4.039, -11.28], [-2.13, 2.058, -9.986], [-6.056, 6.383, -9.942], [2.009, 5.666, -9.937], [-2.007, 6.17, -9.77], [-1.954, 9.859, -9.759], [-0.058, 2.066, -8.344], [-4.074, 6.03, -8.304], [0.054, 5.986, -8.288], [-4.037, 9.981, -8.278], [-3.978, 2.028, -8.218], [-0.007, 0.02, -7.065], [-0.016, 3.998, -6.973], [0.046, 7.996, -6.977], [-4.031, 4.05, -6.964], [-4.008, 8.014, -6.961], [-6.049, 4.015, -5.702], [1.999, 4.006, -5.675], [2.04, 8.025, -5.69], [-2.021, 4.024, -5.677], [-1.98, 8.017, -5.692], [-2.006, 10.03, -4.14], [-6.018, 6.018, -4.14], [2.006, 6.018, -4.14], [-2.006, 2.006, -4.14], [-2.006, 6.018, -4.14], [0.0, 10.03, -2.588], [-4.012, 6.018, -2.588], [-4.012, 10.03, -2.588], [0.0, 2.006, -2.588], [0.0, 6.018, -2.588], [-4.012, 4.012, -1.294], [-4.012, 8.024, -1.294], [0.0, 0.0, -1.294], [0.0, 4.012, -1.294], [0.0, 8.024, -1.294], [-6.018, 4.012, 0.0], [2.006, 4.012, 0.0], [2.006, 8.024, 0.0], [-2.006, 4.012, 0.0], [-2.006, 8.024, 0.0], [-2.006, 10.03, 1.552], [-6.018, 6.018, 1.552], [2.006, 6.018, 1.552], [-2.006, 2.006, 1.552], [-2.006, 6.018, 1.552], [0.0, 10.03, 3.104], [-4.012, 6.018, 3.104], [-4.012, 10.03, 3.104], [0.0, 2.006, 3.104], [0.0, 6.018, 3.104], [-4.012, 4.012, 4.398], [-4.012, 8.024, 4.398], [0.0, 0.0, 4.398], [0.0, 4.012, 4.398], [0.0, 8.024, 4.398], [-6.019, 3.974, 5.682], [1.993, 3.963, 5.797], [1.996, 8.135, 5.683], [-2.005, 4.015, 5.711], [-1.992, 7.949, 5.635], [-1.937, 9.928, 7.15], [2.012, 6.132, 7.174], [-2.001, 6.023, 7.268], [-2.19, 2.073, 7.351], [-6.056, 5.857, 7.359], [-3.943, 10.009, 8.605], [0.048, 6.415, 8.792], [-3.958, 5.726, 8.864], [-0.161, 2.019, 8.883], [-4.186, 2.207, 8.938], [0.204, 4.225, 9.467], [-4.108, 7.921, 9.556], [-2.615, 10.58, 10.817], [-3.429, 4.865, 11.153], [-0.057, 7.26, 11.137], [-0.848, 1.617, 11.21], [-3.711, 2.036, 11.211], [-5.732, 8.076, 11.464], [-6.126, 5.12, 11.415], [2.757, 6.96, 11.401], [-2.828, 7.757, 11.511], [-0.564, 4.443, 11.584], [-1.722, 6.087, 12.703], [-2.126, 3.246, 12.703], [1.511, 8.45, 12.714], [-1.316, 8.928, 12.734], [-4.52, 6.502, 12.742], [1.136, 5.652, 12.733], [0.755, 2.831, 12.743], [-4.124, 9.314, 12.775], [-4.921, 3.658, 12.793], [-7.703, 4.045, 12.852], [-3.706, 2.054, 14.756], [-0.102, 7.29, 14.85], [-0.494, 4.471, 14.767], [-3.296, 4.848, 14.855], [-2.909, 7.662, 14.772], [-0.928, 1.664, 14.862], [-2.484, 10.474, 14.865], [2.708, 6.872, 14.793], [-6.113, 5.271, 14.796], [-5.715, 8.076, 14.902], [-1.699, 6.067, 16.732], [-4.101, 9.273, 16.748], [1.505, 8.475, 16.738], [-4.911, 3.666, 16.741], [0.701, 2.858, 16.74], [1.1, 5.671, 16.739], [-1.295, 8.875, 16.74], [-7.725, 4.061, 16.741], [-2.102, 3.262, 16.737], [-4.508, 6.469, 16.744], [-0.094, 7.282, 18.668], [-2.505, 10.486, 18.686], [-0.899, 1.643, 18.671], [-3.317, 4.868, 18.664], [-5.702, 8.066, 18.664], [-0.496, 4.467, 18.714], [-2.909, 7.681, 18.683], [2.72, 6.873, 18.674], [-3.714, 2.051, 18.679], [-6.107, 5.257, 18.685], [-1.702, 6.052, 20.6], [-4.145, 9.284, 20.641], [1.517, 8.467, 20.646], [-4.881, 3.67, 20.636], [0.708, 2.863, 20.603], [1.102, 5.643, 20.601], [-1.31, 8.856, 20.627], [-7.708, 4.082, 20.631], [-2.094, 3.269, 20.59], [-4.511, 6.472, 20.671]]}}], "notes_on_the_results": {"notes": ["in cells 1 and 2 the two interfaces together are rich in the semiconductor's anions, as the search could choose among a face's endings and add atoms; a real contact with fewer to draw on could have another barrier", "the search could add or remove atoms at the chemical potentials given, as if from a reservoir, and the interface energy includes what that gained; had the two crystals been their only source, with pure elements left over or the alloy's proportions shifted, the same cells would give 0.93 J/m², or less if those elements reacted in turn", "along (001) this ordered alloy is a stack of pure planes, and the search tried only three of each face's four endings, so which parent compound's layer meets the contact, and a surplus of up to a plane, may come from that limit or from only a slight preference"]}, "run_times": ["structure search with the learned potential PET-MAD, 3 runs (124 to 154 atoms): 1,083 to 1,270 s each on 16 vCPUs (AMD EPYC).", "r²SCAN relaxation in our DFT code, 2 runs (124 to 154 atoms): 119 to 493 s each on 16 vCPUs (AMD EPYC, Intel Xeon).", "r²SCAN single point in our DFT code (124 atoms): 731 s on 16 vCPUs (AMD EPYC).", "r²SCAN single point in our DFT code (154 atoms): 321 s on 16 vCPUs (Intel Xeon)."]}